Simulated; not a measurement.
{"material": "amorphous Tb₂Zr₂O₇ on GaN", "family": "amorphous insulators on GaN and silicon carbide", "design": {"channel": "GaN", "host": "Zr", "guest": "Tb", "share": 0.5, "nitrogen": 0}, "what": "band alignment of amorphous Tb₂Zr₂O₇ on GaN(0001)", "method": "The line-up is the mean of 10 stacks in r²SCAN, and the insulator's edges are the median of 6 vibrating cells in dielectric-dependent PBE0. All were quenched with the learned potential PET-MAD. The channel's edges are HSE06's, with spin–orbit coupling. The code is our DFT code, but for the channel's lattice and spin–orbit shift and the permittivity, which are VASP's. The interfaces are abrupt, with no interlayer. A stack has a gap if r²SCAN gives it over 0.3 eV at its one k-point. The others are averaged in, and the barriers are unsound if they are the majority. The optical permittivity is from r²SCAN in VASP.", "check_against_measurements": {"summary": "Barriers for holes were compared with 18 photoemission values from three groups, mostly of simple oxides on GaN. A change of insulator within one group's values was 0.63 eV off, against 1.03 eV for predicting no change, but among the metal oxides alone it was hardly better than predicting no change. Barriers for electrons failed the same check (1.6 eV off, no better than no change), and oxynitrides, the interface's own dipole and the other properties are unchecked.", "properties": {"barrier for holes": {"bar": "missed, with an error in a change of 0.63 eV, where 0.5 was allowed and predicting no change gives 1.03", "least_change_taken_as_resolved": "0.65 eV"}}, "failed": {"barrier for electrons": "an error in a change of 1.63 eV, against a bar of 0.50 and 1.60 for predicting no change"}}, "known_limit": "Against 12 measured cases on GaN and SiC, ten of this method's conduction edges were within about 0.8 eV, as often high as low. MgO's was about 3 eV too low, and that of an oxide of Al and Ti 1.5 eV too high. So a change in the barrier for electrons between insulators was no better than predicting none. Where our DFT code holds a lanthanide's 4f shell in the core, it uses pslibrary's PAW files with an added f projector. That projector was set by agreement with VASP, so a repeat in VASP isn't wholly independent.", "caveats": ["The learned potential treated Tb as Y. DFT has Tb with its 4f shell in the core, so the edges leave out any 4f levels.", "By our own rule, a cell is partly crystallised if its cations' strongest Bragg peak is over half a perfect crystal's. Glassy ones have 0.15 to 0.4 of it, and some lie between.", "The hybrid's gaps of these glasses can miss those of real films by about 2 eV either way. Silica's is 9.9 eV against a measured 8.9 (Afanas'ev and Stesmans, 2000), and MgO's barriers on GaN are 2.3 eV for holes and 0.1 for electrons, against a measured 1.2 and 2.8 (Supardan and colleagues, 2019)."], "against_photoemission": "This very pair wasn't compared. In the check's ZrO₂ on GaN, the insulator's conduction edge over the channel's valence edge is 0.32 eV below one group's measured value, and the barrier for holes is 0.75 eV above one group's measured value. This design may miss by another amount.", "percent_of_stacks_with_a_gap": 100.0, "channel_gap_ev": 3.154, "values": {"electron_barrier_ev": 1.436, "hole_barrier_ev": 1.142, "insulator_gap_ev": 5.732, "density_g_cm3": 6.496, "optical_permittivity": 4.079}, "standard_errors_of_sampling": {"electron_barrier_ev": 0.131, "hole_barrier_ev": 0.122, "insulator_gap_ev": 0.087, "density_g_cm3": 0.05, "optical_permittivity": 0.028}, "partly_crystallised_but_counted_with_the_rest": {"stacks": "3 of 10", "cells_of_the_glass": "1 of 6"}, "definitions": "The barrier for holes is the channel's valence edge less the insulator's, and that for electrons is the insulator's conduction edge less the channel's. By our own rule, the glass's valence edge passes over one filled level for every 20 anions, which in oxides usually puts it 0.2 to 0.7 eV under the highest, and with nitrogen can put it further. Its conduction edge passes over up to as many empty levels that are spread over fewer than ten atoms.", "run_times": ["r²SCAN and HSE06 on the channel's crystal in our DFT code (4 atoms): 11 s on 16 vCPUs (Intel Xeon).", "melt, quench and vibrations of the glass with PET-MAD, 6 runs (99 atoms): 1,735 to 2,112 s each on 4 vCPUs (AMD EPYC).", "r²SCAN relaxation of the glass in our DFT code, 6 runs (99 atoms): 148 to 785 s each on 16 vCPUs (AMD EPYC).", "levels of the glass in our DFT code, once with HSE06 and twice with dielectric-dependent PBE0, 6 runs (99 atoms): 229 to 512 s each on 16 vCPUs (AMD EPYC, Intel Xeon).", "melt and quench of the insulator on the channel with PET-MAD, 10 runs (276 atoms): 884 to 5,832 s each on 16 vCPUs (AMD EPYC, Intel Xeon).", "r²SCAN relaxation of the stack in our DFT code, 10 runs (366 atoms): 311 to 855 s each on 16 vCPUs (AMD EPYC, Intel Xeon)."]}